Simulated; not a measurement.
{"material": "PdTe2", "space_group": "P-3m1 (164)", "method": "Plane-wave PAW DFT in our DFT code, on a perfect, fully ordered crystal, which may really be disordered, or stable only at another pressure or temperature. The main method, r²SCAN, relaxed it at 0 K within its space group, and searched its primitive cell for a lower electronic or magnetic state. Its Fermi surface is in r²SCAN, PBEsol, LAK (the meta-GGA of Lebeda, Aschebrock and Kümmel), HSE06 and r²SCAN with spin–orbit coupling, all from that structure and any moments, with no further search. Spin–orbit coupling is left out unless it's named. The interpolated bands were cut into sheets at a row of energies, for a thermal mean at 295 K, and Chambers's formula was summed over the electrons' semiclassical orbits on them, without magnetic breakdown. Except in any section on phonons, the scattering isn't calculated. Every state is assumed to have either the same mean free path λ or the same relaxation time, whose size then cancels from the weak-field Hall coefficient. In r²SCAN with spin–orbit coupling the sheets are the program's coarser ones, since the run with the usual ones failed. The Hall tensors for assumed scattering in r²SCAN with spin–orbit coupling, at 295 K, and any bands' parts of them, come instead from further runs, in which our own code summed the weak-field limit of Chambers's formula over the sheets' triangles, with no orbits. Those sheets were cut at the usual accuracy, though in r²SCAN with spin–orbit coupling without the program's optional refinement.", "definitions": "The Hall tensor R is that of E = (R B) × J, and is negative for electrons. Its mean is a third of its trace. The Hall density is 1/|eR|, from that mean, and counts the carriers only for a single round pocket. ρλ is the resistivity times an equal path, and its mean is that of the mean conductivity. The Hall mobility is the size of the mean R over the mean resistivity, so in an anisotropic metal it mixes directions. It's left out where the anisotropy is extreme, or puts it above the mobility for every choice of axes. The ballistic conductance is per area of the named plane. x lies along a, y in the plane of a and b, and z at right angles to both.", "tests": "Our tests, as shares of a Hall tensor's largest component (or of 0.5e-10 m³/C, if that is more), for assumed scattering: in the main method, finer meshes and sheets moved about 4,000 metals' tensors at 0 K by a median 0.3%, about one in 100 by over 10%, and the worst by 56%. Our own sum over the triangles stands in for the orbits where the usual sheets failed, where ρλ differs over tenfold between directions, or where the tensors at 0 and 295 K lie very far apart. In PBEsol, VASP with BoltzTraP2 repeated 131 cells of up to 8 atoms within a median 2.5% for equal paths and 5% for equal times, though a tenth were over about 20% off, and the worst 73%. The finer settings moved the mean transverse magnetoresistance at 100 T nm by a median 0.3% of itself and up to 20%, where it's over 0.001%. HSE06's k-mesh is twice as coarse as the others', and neither it nor the phonons' meshes were tested.", "lab_check": "Our Hall coefficients missed their lab check, which was fixed beforehand for equal paths. In 15 nonmagnetic compounds at room temperature, two of them silicides and none an aluminide, the main method's differed from the measured ones by a median 59%, with one sign wrong, and 5 of 14 elements' signs were wrong too. For equal times the compounds' differed by 57%, with no sign wrong. With the phonons' own scattering they differed by 39%, with no sign wrong, in the 14 that gave a value. Most of the measurements are of films or were read off figures, and three doubtful ones were left out. Other studies of three of our worst misses, which we looked for only afterwards, differ from those used by up to tenfold and lie nearer to ours, so these figures may overstate our errors up to twofold.", "series": ["The Pd–Te system: Hall coefficients", "Crystals in P-3m1 with 2 Te and 1 X in the primitive cell: Hall coefficients"], "doubts": ["Dispersion may matter to its structure, and was left out, so any weakly bound layers or chains may lie too far apart."], "with_the_phonons'_scattering": {"method": "The linearised Boltzmann equation was solved at 295 K, at each functional's own 0 K lattice and without spin–orbit coupling, with harmonic phonons and their couplings from density-functional perturbation theory. It leaves out thermal expansion, anharmonicity, defects and all other scattering. The mean free path is ρλ over the resistivity, averaged over three axes.", "by_method": {"r²SCAN": {"Hall_coefficient_1e-10_m3_C": {"field along a": -2.73, "field along c": -2.94, "mean": -2.8}, "resistivity_uohm_cm": {"along a": 21.8, "along c": 26.1, "mean": 23.1}, "mean_free_path_nm": 6.05, "Hall_mobility_cm2_V_s": 12.0, "cell_lengths_A": [4.069, 4.069, 5.241]}, "PBEsol": {"Hall_coefficient_1e-10_m3_C": {"field along a": -2.25, "field along c": -2.07, "mean": -2.19}, "resistivity_uohm_cm": {"along a": 16.3, "along c": 19.7, "mean": 17.3}, "mean_free_path_nm": 7.33, "Hall_mobility_cm2_V_s": 13.0, "cell_lengths_A": [4.041, 4.041, 5.068]}, "RPBE": {"Hall_coefficient_1e-10_m3_C": {"field along a": -2.1, "field along c": -3.3, "mean": -2.5}, "resistivity_uohm_cm": {"along a": 24.4, "along c": 29.7, "mean": 26.0}, "mean_free_path_nm": 5.69, "Hall_mobility_cm2_V_s": 9.6, "cell_lengths_A": [4.137, 4.137, 5.313]}}, "the_resistivity's_lab_check": "This method missed its lab check. At room temperature the main method differed from the measured phonon-limited resistivities of 10 compounds by a factor of 1.6 on average (7 too low). Studies of one compound can differ by 70%. It differed from 16 less certain values, most of which include defects' resistance, by a factor of 1.9 on average (15 too low)."}, "Hall_coefficient_at_295_K_for_assumed_scattering_1e-10_m3_C": {"r²SCAN": {"equal_mean_free_paths": {"field along a": -4.39, "field along c": -4.77, "mean": -4.51}, "equal_relaxation_times": {"field along a": -2.92, "field along c": -3.24, "mean": -3.02}}, "PBEsol": {"equal_mean_free_paths": {"field along a": -4.24, "field along c": -4.65, "mean": -4.38}, "equal_relaxation_times": {"field along a": -2.43, "field along c": -2.98, "mean": -2.61}}, "LAK": {"equal_mean_free_paths": {"field along a": -4.23, "field along c": -4.63, "mean": -4.36}, "equal_relaxation_times": {"field along a": -2.92, "field along c": -3.06, "mean": -2.96}}, "HSE06": {"equal_mean_free_paths": {"field along a": -4.29, "field along c": -5.67, "mean": -4.75}, "equal_relaxation_times": {"field along a": -3.36, "field along c": -4.05, "mean": -3.59}}, "r²SCAN with spin–orbit coupling": {"equal_mean_free_paths": {"field along a": -4.82, "field along c": -4.84, "mean": -4.83}, "equal_relaxation_times": {"field along a": -3.37, "field along c": -3.15, "mean": -3.3}}}, "its_mean_for_equal_paths": {"sign": "All 5 methods with a value have it negative, though they share that assumption.", "range_across_methods_1e-10_m3_C": 0.47, "as_percent_of_their_mean_size": 10.0}, "from_that_mean": {"r²SCAN": {"sign": "as of electrons", "Hall_density_1e22_per_cm3": 1.38, "Hall_density_per_atom": 0.346, "Hall_mobility_for_each_nm_of_path_cm2_V_s": 3.22}, "PBEsol": {"sign": "as of electrons", "Hall_density_1e22_per_cm3": 1.43, "Hall_density_per_atom": 0.357, "Hall_mobility_for_each_nm_of_path_cm2_V_s": 3.18}, "LAK": {"sign": "as of electrons", "Hall_density_1e22_per_cm3": 1.43, "Hall_density_per_atom": 0.359, "Hall_mobility_for_each_nm_of_path_cm2_V_s": 3.11}, "HSE06": {"sign": "as of electrons", "Hall_density_1e22_per_cm3": 1.31, "Hall_density_per_atom": 0.329, "Hall_mobility_for_each_nm_of_path_cm2_V_s": 3.2}, "r²SCAN with spin–orbit coupling": {"sign": "as of electrons", "Hall_density_1e22_per_cm3": 1.29, "Hall_density_per_atom": 0.324, "Hall_mobility_for_each_nm_of_path_cm2_V_s": 3.27}}, "by_band_in_r²SCAN_for_equal_paths": {"about": "The bands near the Fermi level, upwards in energy, but for those with next to no part. Two that a screw axis sticks together on a face of the zone count as one.", "bands": [{"percent_of_the_conductivity": 40.7, "part_of_the_mean_Hall_coefficient_1e-10_m3_C": 1.69}, {"percent_of_the_conductivity": 55.6, "part_of_the_mean_Hall_coefficient_1e-10_m3_C": -5.52}, {"percent_of_the_conductivity": 3.7, "part_of_the_mean_Hall_coefficient_1e-10_m3_C": -0.685}]}, "magnetoresistance": {"about": "The rise of the resistivity in a field, in % and to no finer than 0.001, for equal paths. It depends only on the field times the path. A mean is over fields and currents along x, y and z. These values have no lab check.", "transverse_mean": {"r²SCAN": {"100 T nm": 2.1, "1000 T nm": 57.0}, "PBEsol": {"100 T nm": 2.1, "1000 T nm": 56.0}, "LAK": {"100 T nm": 2.1, "1000 T nm": 57.0}, "HSE06": {"100 T nm": 2.2, "1000 T nm": 62.0}, "r²SCAN with spin–orbit coupling": {"100 T nm": 1.9, "1000 T nm": 55.0}}, "longitudinal_mean": {"r²SCAN": {"100 T nm": 1.6, "1000 T nm": 44.0}, "PBEsol": {"100 T nm": 1.6, "1000 T nm": 42.0}, "LAK": {"100 T nm": 1.6, "1000 T nm": 42.0}, "HSE06": {"100 T nm": 1.6, "1000 T nm": 47.0}, "r²SCAN with spin–orbit coupling": {"100 T nm": 1.3, "1000 T nm": 38.0}}, "in_r²SCAN_at_100_T_nm": {"field along x": {"current along x": 1.4, "current along y": 1.9, "current along z": 1.9}, "field along y": {"current along x": 2.0, "current along y": 1.3, "current along z": 1.9}, "field along z": {"current along x": 2.5, "current along y": 2.5, "current along z": 2.2}}}, "Fermi_surface": {"r²SCAN": {"rho_lambda_1e-16_ohm_m2": {"along a": 13.4, "along c": 15.5, "mean": 14.0}, "mean_speed_1e5_m_s": 8.17, "ballistic_conductance_1e15_S_m2": {"(0001)": 0.521, "(10-10)": 0.554, "(11-20)": 0.558, "(10-11)": 0.54}}, "PBEsol": {"rho_lambda_1e-16_ohm_m2": {"along a": 13.0, "along c": 15.5, "mean": 13.8}, "mean_speed_1e5_m_s": 8.04, "ballistic_conductance_1e15_S_m2": {"(0001)": 0.525, "(10-10)": 0.567, "(11-20)": 0.571, "(10-11)": 0.552}}, "LAK": {"rho_lambda_1e-16_ohm_m2": {"along a": 13.5, "along c": 15.1, "mean": 14.0}, "mean_speed_1e5_m_s": 8.17, "ballistic_conductance_1e15_S_m2": {"(0001)": 0.531, "(10-10)": 0.551, "(11-20)": 0.556, "(10-11)": 0.539}}, "HSE06": {"rho_lambda_1e-16_ohm_m2": {"along a": 14.3, "along c": 16.0, "mean": 14.9}, "mean_speed_1e5_m_s": 9.13, "ballistic_conductance_1e15_S_m2": {"(0001)": 0.496, "(10-10)": 0.519, "(11-20)": 0.523, "(10-11)": 0.508}}, "r²SCAN with spin–orbit coupling": {"rho_lambda_1e-16_ohm_m2": {"along a": 14.1, "along c": 16.4, "mean": 14.8}, "mean_speed_1e5_m_s": 7.47, "ballistic_conductance_1e15_S_m2": {"(0001)": 0.489, "(10-10)": 0.524, "(11-20)": 0.53, "(10-11)": 0.511}}}, "at_0_K": {"Hall_coefficient_1e-10_m3_C": {"r²SCAN": {"equal_mean_free_paths": {"field along a": -4.51, "field along c": -4.58, "mean": -4.53}, "equal_relaxation_times": {"field along a": -2.98, "field along c": -3.29, "mean": -3.09}}}, "largest_change_of_a_component_with_finer_meshes_and_sheets_in_r²SCAN": {"equal_mean_free_paths": {"1e-10_m3_C": 0.009, "percent_of_the_largest_component": 0.2}, "equal_relaxation_times": {"1e-10_m3_C": 0.007, "percent_of_the_largest_component": 0.2}}}, "second_code": {"method": "VASP 6.6.1's PBEsol bands on the same structure, interpolated by BoltzTraP2 and summed at 295 K by our own code. That interpolation converges slowly where bands cross, so its values on a coarser mesh are given too.", "Hall_coefficient_1e-10_m3_C_from_8063_distinct_k_points": {"equal_mean_free_paths": {"field along a": -4.24, "field along c": -4.68, "mean": -4.39}, "equal_relaxation_times": {"field along a": -2.32, "field along c": -2.92, "mean": -2.52}}, "Hall_coefficient_1e-10_m3_C_from_3400_distinct_k_points": {"equal_mean_free_paths": {"field along a": -4.32, "field along c": -4.66, "mean": -4.43}, "equal_relaxation_times": {"field along a": -2.5, "field along c": -2.98, "mean": -2.66}}, "largest_difference_from_dft's_PBEsol_as_percent_of_its_largest_component": {"equal_mean_free_paths": 0.5, "equal_relaxation_times": 3.6}}, "copper_calculated_likewise": {"Hall_coefficient_at_295_K_1e-10_m3_C": {"with_the_phonons'_scattering": {"r²SCAN": -0.399, "PBEsol": -0.389, "RPBE": -0.477}, "equal_mean_free_paths": {"r²SCAN": -0.357, "PBEsol": -0.358, "LAK": -0.35, "HSE06": -0.375}, "equal_relaxation_times": {"r²SCAN": -0.452, "PBEsol": -0.453, "LAK": -0.444, "HSE06": -0.472}}, "transverse_magnetoresistance_at_100_T_nm_percent": {"r²SCAN": 0.027, "PBEsol": 0.027, "LAK": 0.027, "HSE06": 0.028}}, "structure_in_r²SCAN": {"conventional_cell": {"lengths_A": [4.0693, 4.0693, 5.2414], "angles_deg": [90.0, 90.0, 120.0]}, "primitive_vectors_A": [[4.0693, 0.0, 0.0], [-2.0346, 3.5241, 0.0], [0.0, 0.0, 5.2414]], "fractional_sites": [["Pd", 0.0, 0.0, 0.0], ["Te", 0.3333, 0.6667, 0.2613], ["Te", 0.6667, 0.3333, 0.7387]]}, "run_times": ["r²SCAN relaxation of the crystal, with a search for lower electronic states, in our DFT code (3 atoms): 39 s on 32 vCPUs (AMD EPYC).", "r²SCAN Fermi sheets at 295 K, with their orbits in a magnetic field, in our DFT code (3 atoms): 473 s on 16 vCPUs (Intel Xeon).", "r²SCAN Fermi sheets at 0 K, with their orbits in a magnetic field, in our DFT code, 2 runs (3 atoms): 19 to 127 s each on 16 vCPUs (AMD EPYC, Intel Xeon).", "PBEsol Fermi sheets at 295 K, with their orbits in a magnetic field, in our DFT code (3 atoms): 292 s on 16 vCPUs (Intel Xeon).", "LAK Fermi sheets at 295 K, with their orbits in a magnetic field, in our DFT code (3 atoms): 182 s on 16 vCPUs (Intel Xeon).", "HSE06 Fermi sheets at 295 K, with their orbits in a magnetic field, in our DFT code (3 atoms): 203 s on 16 vCPUs (Intel Xeon).", "r²SCAN with spin–orbit coupling Fermi sheets at 295 K, with their orbits in a magnetic field, in our DFT code, in which at least one calculation stopped for want of memory: 58 s on 16 vCPUs (Intel Xeon).", "r²SCAN with spin–orbit coupling Fermi sheets at 295 K, with their orbits in a magnetic field, in our DFT code (3 atoms): 58 s on 16 vCPUs (Intel Xeon).", "r²SCAN phonons and their Hall coefficient, in our DFT code (3 atoms): 807 s on 32 vCPUs (Intel Xeon).", "PBEsol relaxation of the crystal, with a search for lower electronic states, in our DFT code (3 atoms): 28 s on 32 vCPUs (AMD EPYC).", "PBEsol phonons and their Hall coefficient, in our DFT code (3 atoms): 250 s on 32 vCPUs (AMD EPYC).", "RPBE relaxation of the crystal, with a search for lower electronic states, in our DFT code (3 atoms): 32 s on 32 vCPUs (AMD EPYC).", "RPBE phonons and their Hall coefficient, in our DFT code (3 atoms): 250 s on 32 vCPUs (AMD EPYC).", "r²SCAN with spin–orbit coupling Fermi sheets at 295 K, for the sum over their triangles, in our DFT code (3 atoms): 35 s on 16 vCPUs (AMD EPYC)."]}